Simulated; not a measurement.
{"material": "4 layers of BN, stacked as Ab Ba Ac Ca", "series": ["4 layers of BN: the stacking changes"], "method": "Plane-wave PAW DFT in VASP, with static nuclei and a dipole correction, for a free-standing stack. It's relaxed in r²SCAN+rVV10 at 550 eV and 15×15 k-points, and again in each of rev-vdW-DF2, optB86b-vdW and LDA, on that method's own lattice. The lattice is the lone layer's. HSE06-D3(BJ) gives single points on the r²SCAN+rVV10 structures, at 450 eV and 12×12 k-points. Levels are generalised Kohn–Sham ones, on the mesh and the lines of symmetry, or for HSE06 on its mesh and at the main method's edges and valleys. Spin–orbit coupling is left out unless it's named, and starts with spin were tried in r²SCAN+rVV10. Each layer's type of structure is assumed, and it may never have been made in that form. The stacking is chosen, and keeps its threefold symmetry. It needn't be the lowest. The FFT grids are set by hand, so that compared runs share them, and VASP warns wherever one is under its accurate size.", "definitions": "A stacking's letters are its planes' sites from the bottom, with capitals for the anions and a space between layers. Two layers are parallel if the sites run the same way from the first plane of each to its second. The binding energy is against the layers alone on the same lattice, per area of one interface, and a spacing is between the facing planes of atoms. The potential's step is the electrostatic potential in the vacuum above less that below, and so is positive where the dipole points up. An electron's vacuum level is that much higher below than above. The polarisation is the dipole per area, which is ε₀ times the step. The moved electrons are those that cross the middle of a gap as the layers are put together.", "known_errors": ["Against measurements, r²SCAN+rVV10's mean absolute error, as a share of their mean, is 16% for the steps of BN's and four dichalcogenides' parallel stacks of 2 to 6 layers (chiefly Wang et al., arXiv:2108.07659, and Cao et al., arXiv:2407.20303; 14 values, mostly too low; 18% in changes between like cases, with 13 of 16 the right way; mark met); 0.3% for hexagonal layers' lattice constants, against their bulk crystals' (11 values, mostly too high; 2.2% in changes between like cases, with 53 of 53 the right way; mark met); 1.6% for the distances between layers' middles, against their bulk crystals' (13 values, mostly too high; 3.4% in changes between like cases, with 67 of 67 the right way; mark met). The marks are our own, and were set beforehand.", "r²SCAN+rVV10's steps are 10% off measured ones in bilayers and 20% in thicker stacks, for BN and dichalcogenides. It puts MoS₂'s above those of WS₂, MoSe₂ and WSe₂, where the one study of all four puts it lowest.", "The LDA has no long-range dispersion. Its binding energies in an early sample of bilayers differ from r²SCAN+rVV10's by 34% (144 cases, mostly below, and 50% at worst).", "Band edges and gaps weren't checked against measurements. These methods' gaps, HSE06's included, are usually under a free layer's quasiparticle gap."], "layers": [{"layer": "BN", "structure": "a flat honeycomb", "r²SCAN+rVV10": {"own_lattice_constant_A": 2.498, "strain_percent": 0.0, "size_of_its_own_step_V": 0.0}}], "each_layer_against_the_one_below": ["antiparallel", "parallel", "antiparallel"], "lattice_constant_A": {"r²SCAN+rVV10": 2.498, "rev-vdW-DF2": 2.509, "optB86b-vdW": 2.51, "LDA": 2.489}, "binding_energy_meV_per_A2": {"r²SCAN+rVV10": 21.12, "LDA": 10.11}, "spacings_from_the_bottom_A": {"r²SCAN+rVV10": [3.285, 3.265, 3.289], "rev-vdW-DF2": [3.284, 3.26, 3.289], "optB86b-vdW": [3.271, 3.248, 3.275], "LDA": [3.248, 3.229, 3.253]}, "potential's_step_mV": {"r²SCAN+rVV10": 124.3, "rev-vdW-DF2": 142.6, "optB86b-vdW": 147.6, "LDA": 149.9, "HSE06-D3(BJ)": 117.9}, "methods_agree_on_its_sign": "yes", "polarisation_pC_per_m": {"r²SCAN+rVV10": 1.101, "rev-vdW-DF2": 1.263, "optB86b-vdW": 1.307, "LDA": 1.327, "HSE06-D3(BJ)": 1.044}, "rise_of_the_mean_potential_at_the_atoms_from_each_layer_to_the_next_mV": {"r²SCAN+rVV10": [26.5, 119.7, -22.0], "rev-vdW-DF2": [30.5, 136.0, -24.1], "rev-vdW-DF2 with spin–orbit coupling": [30.5, 136.0, -24.1], "optB86b-vdW": [25.8, 140.7, -19.0], "LDA": [19.5, 143.2, -12.8], "HSE06": [24.0, 113.2, -18.9]}, "electrons_moved_up_across_each_gap_1e12_per_cm2": {"r²SCAN+rVV10": [-0.15, -3.22, 0.17]}, "gap_eV": {"r²SCAN+rVV10": 4.806, "rev-vdW-DF2": 4.167, "rev-vdW-DF2 with spin–orbit coupling": 4.167, "optB86b-vdW": 4.178, "LDA": 4.031, "HSE06": 5.539}, "valence_and_conduction_edges_against_the_vacuum_above_eV": {"r²SCAN+rVV10": [-5.97, -1.163], "rev-vdW-DF2": [-5.897, -1.73], "rev-vdW-DF2 with spin–orbit coupling": [-5.897, -1.73], "optB86b-vdW": [-5.861, -1.683], "LDA": [-5.984, -1.952], "HSE06": [-6.508, -0.969]}, "their_places": {"r²SCAN+rVV10": ["0.95 of the way from Γ to K, with 61%, 38%, 1% and 0% on the layers from the bottom", "M, with 5%, 24%, 45% and 26% on the layers from the bottom"], "rev-vdW-DF2 with spin–orbit coupling": ["0.95 of the way from Γ to K, with 63%, 37%, 1% and 0% on the layers from the bottom", "M, with 5%, 22%, 45% and 28% on the layers from the bottom"], "HSE06": ["0.95 of the way from Γ to K, with 61%, 38%, 1% and 0% on the layers from the bottom", "M, with 6%, 25%, 43% and 26% on the layers from the bottom"]}, "r²SCAN+rVV10_structure": {"cell_A": [[2.1632, -1.2489, 0.0], [2.1632, 1.2489, 0.0], [0.0, 0.0, 24.0]], "fractional_positions": {"N": "0.0000 0.0000 0.2950; 0.3333 0.3333 0.4319; 0.0000 0.0000 0.5680; 0.6667 0.6667 0.7051", "B": "0.3333 0.3333 0.2951; 0.0000 0.0000 0.4319; 0.6667 0.6667 0.5680; 0.0000 0.0000 0.7050"}}, "run_times": ["r²SCAN+rVV10 relaxation in VASP, 3 runs (2 atoms): 38 to 69 s each on 8 vCPUs (AMD EPYC).", "r²SCAN+rVV10 relaxation in VASP (8 atoms): 409 s on 16 vCPUs (AMD EPYC).", "r²SCAN+rVV10 single point and bands in VASP (8 atoms): 110 s on 32 vCPUs (AMD EPYC).", "rev-vdW-DF2 relaxation in VASP, 3 runs (2 to 8 atoms): 31 to 524 s each on 8 vCPUs (AMD EPYC).", "rev-vdW-DF2 single point and bands in VASP (8 atoms): 94 s on 16 vCPUs (AMD EPYC).", "rev-vdW-DF2 single point and bands with spin–orbit coupling in VASP (8 atoms): 402 s on 32 vCPUs (AMD EPYC).", "optB86b-vdW relaxation in VASP, 3 runs (2 to 8 atoms): 43 to 328 s each on 8 vCPUs (AMD EPYC, Intel Xeon).", "optB86b-vdW single point and bands in VASP (8 atoms): 99 s on 16 vCPUs (AMD EPYC).", "LDA relaxation in VASP, 3 runs (2 to 8 atoms): 16 to 310 s each on 8 vCPUs (AMD EPYC).", "LDA single point and bands in VASP (8 atoms): 36 s on 16 vCPUs (Intel Xeon).", "r²SCAN+rVV10 single points with spin in VASP (8 atoms): 660 s on 16 vCPUs (Intel Xeon).", "r²SCAN+rVV10 single points of the layers, together and alone, in VASP (8 atoms): 478 s on 16 vCPUs (Intel Xeon).", "HSE06-D3(BJ) single point in VASP (8 atoms): 281 s on 32 vCPUs (AMD EPYC)."]}